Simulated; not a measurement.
{"formula": "C18H10S2", "space_group": "P2_1/c", "property": "electric field gradients and quadrupole couplings", "method": {"name": "r²SCAN+rVV10", "program": "dft", "known_error": "In our tests on 74 crystals, 83 quadrupole couplings of various elements lay typically 10% from the measured ones, and within 25% four times in five, though small ones can be far off."}, "notes": ["The gradients are for atoms at rest. Vzz is the tensor's principal value of largest size. A coupling is the size of eQVzz/h, for the isotope's tabulated quadrupole moment Q (Stone, IAEA, INDC(NDS)-0833, 2021). A site's number counts its element's sites in the structure's order.", "Our tests had no ²H. Where water or a CH₃, NH₃ or NH₄ group turns, a measured coupling is an average, and can be far smaller.", "The remaining notes are on the crystal's structure and ground state.", "In a crystal of molecules, the gap in r²SCAN+rVV10 was typically 35 to 45% narrower than by G₀W₀ in our tests."], "structure": {"cell": {"a": 12.434, "b": 3.916, "c": 14.842, "beta": 121.82}, "sites": [["C", "4e", 0.0326, 0.1768, 0.4359], ["C", "4e", 0.0924, 0.5757, 0.1064], ["C", "4e", 0.1265, 0.1043, 0.5406], ["C", "4e", 0.1911, 0.6391, 0.2129], ["C", "4e", 0.2547, 0.2075, 0.5833], ["C", "4e", 0.3161, 0.5364, 0.2532], ["C", "4e", 0.3341, 0.7127, 0.9022], ["C", "4e", 0.3467, 0.1394, 0.6857], ["C", "4e", 0.3969, 0.6253, 0.362], ["H", "4e", 0.0582, 0.1805, 0.8872], ["H", "4e", 0.2763, 0.1505, 0.0318], ["H", "4e", 0.3718, 0.6143, 0.9813], ["H", "4e", 0.4434, 0.2226, 0.7175], ["H", "4e", 0.4972, 0.5687, 0.4086], ["S", "4e", 0.1754, 0.6632, 0.8091]], "relaxed_in": "r²SCAN+rVV10", "starting_structure": "a measured one from the Crystallography Open Database"}, "values": {"sites": {"C1": {"Vzz_1e21_V_per_m2": 2.47, "asymmetry": 0.16}, "C2": {"Vzz_1e21_V_per_m2": 2.29, "asymmetry": 0.41}, "C3": {"Vzz_1e21_V_per_m2": 2.67, "asymmetry": 0.23}, "C4": {"Vzz_1e21_V_per_m2": -2.26, "asymmetry": 0.17}, "C5": {"Vzz_1e21_V_per_m2": 2.43, "asymmetry": 0.42}, "C6": {"Vzz_1e21_V_per_m2": 2.05, "asymmetry": 0.15}, "C7": {"Vzz_1e21_V_per_m2": -2.3, "asymmetry": 0.21}, "C8": {"Vzz_1e21_V_per_m2": 2.62, "asymmetry": 0.38}, "C9": {"Vzz_1e21_V_per_m2": 1.88, "asymmetry": 0.14}, "H1": {"Vzz_1e21_V_per_m2": 2.81, "asymmetry": 0.09, "isotope": "2H", "quadrupole_coupling_size_MHz": 0.194, "highest_NQR_line_MHz": 0.15}, "H2": {"Vzz_1e21_V_per_m2": 2.85, "asymmetry": 0.08, "isotope": "2H", "quadrupole_coupling_size_MHz": 0.197, "highest_NQR_line_MHz": 0.152}, "H3": {"Vzz_1e21_V_per_m2": 2.95, "asymmetry": 0.08, "isotope": "2H", "quadrupole_coupling_size_MHz": 0.204, "highest_NQR_line_MHz": 0.157}, "H4": {"Vzz_1e21_V_per_m2": 2.89, "asymmetry": 0.07, "isotope": "2H", "quadrupole_coupling_size_MHz": 0.2, "highest_NQR_line_MHz": 0.153}, "H5": {"Vzz_1e21_V_per_m2": 2.95, "asymmetry": 0.06, "isotope": "2H", "quadrupole_coupling_size_MHz": 0.204, "highest_NQR_line_MHz": 0.156}, "S": {"Vzz_1e21_V_per_m2": 16.8, "asymmetry": 0.62, "Vzz_axis": "at 44° to its shortest bond (to C)", "isotope": "33S", "quadrupole_coupling_size_MHz": 28.2, "highest_NQR_line_MHz": 15.0}}}, "ground_state": {"method": "r²SCAN+rVV10", "program": "dft", "energy_above_hull_meV_per_atom": 159, "magnetic_order": "none"}, "notes_on_the_results": {"notes": ["By Löwdin's projections, S's p orbital along the axis of Vzz holds 0.96 electrons, and the two across it 1.51 each on average. These counts move charge from anions to cations, so they compare only between sites with like neighbours, and to about 0.03 electron. In our tests such counts followed large changes of a gradient, but not always those of about 10%."]}, "run_times": {"this_property": ["r²SCAN+rVV10 single point with electric field gradients (60 atoms, 72 k-points): 18 s on 16 vCPUs (AMD EPYC).", "r²SCAN+rVV10 single point (60 atoms, 72 k-points): 31 s on 16 vCPUs (AMD EPYC).", "Together these used 13 vCPU-minutes."]}}